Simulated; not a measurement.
{"series": "Guests making the same hops into vacancies of amorphous ZrB₂, in which only the guest changes", "guest": "Na", "host": "amorphous ZrB₂", "what": "One Na atom on a site of Zr, hopping into a vacancy of that site's element beside it. A real glass needn't diffuse by vacancies, which can close up, above all when it's warm.", "method": "Plane-wave PAW DFT in our DFT code, in neutral cells at the host's own lattice, with a Gaussian smearing of 0.1 eV and no vibrational terms. r²SCAN relaxed the atoms to about 0.025 eV/Å, and ran climbing-image elastic bands to 0.06, at the one k-point (¼, ¼, ¼) and without the program's default test that a top has only one unstable direction. Its energies are single points with a search for lower electronic states, on a shifted 2×2×2 mesh, with a smooth cutoff centred on 510 eV, and are extrapolated to no smearing. PBEsol and RPBE have the same structures, scaled to the host's volume in that functional, with no relaxation or search of their own, so a very low barrier can come out negative. They start from r²SCAN's state, or for a foreign guest from V to Ni afresh, with a moment on it.", "search": "The learned potential PET-MAD-S 1.6 tried 24 random vacancies, each with up to three of its nearest like atoms. 23 stayed open at both ends of a hop with a barrier, and each took its easiest such hop. r²SCAN ran 12 of them for the host's own atom, and these are among those that it confirmed. So they aren't a fair sample of all its sites, and probably favour that atom over a guest. A guest starts from that atom's band. The potential also relaxed three bowed paths for it, and r²SCAN ran the lowest that went another way, if that was about as low. Other neighbours' hops, and the vacancy's way back round the guest, weren't tried.", "definitions": "The substitution energy is that of exchanging a host atom for the guest, with both elements as reservoirs. It and the binding count from any lower state to which the host relaxed once its atom was put back (host_settled_by_eV). A vacancy's formation energy is against its own element too. The binding is positive where the guest makes the vacancy cheaper to form. The barrier is the path's top over its start. The activation over the host's own atom is the guest's barrier, less that atom's on the same hop and less the binding. An element's reference is its crystal, relaxed in each functional: body-centred cubic Na; hexagonal close-packed Zr. A rate is (kT/h) exp(−barrier/kT), with that prefactor assumed, for a guest that is already at the start. It ignores the hop back, and so is no rate of diffusion. Neighbours lie within 0.45 Å of the sum of the two covalent radii. Charges and volumes are Bader's, and are null where the program warned of unstable basins at or beside the guest, and for Be, whose charges proved erratic. Moments are Hirshfeld's, and in a host that is otherwise no magnet a small one on the cell alone may be an artefact. atoms_near lists those within 3.6 Å of the guest, by their x, y and z from it in Å. band is at the one k-point, and gives each image's distance of the guest from its start in Å, and its energy in eV. Of the other bands, an unfinished one was usually stopped as too high, so its top is no saddle, and one to no well ends under 0.05 eV below its top. band's_warnings are the program's own codes. estimated_change_at_a_relaxed_volume_eV comes from the pressures and the bulk modulus, and isn't included in any value.", "lab_check": "This sort of host hasn't been checked. In metallic glasses, changes between guests in the main method's mean activation over the host's own atom missed those in measured activation energies of diffusion by 105% of their size.", "known_errors": "Sites differ, and one guest's barriers in one host scatter by a median 60% of their mean. A missed path leaves a barrier too high. Twice as many bowed paths from another seed moved 48 barriers by a mean of 0.000 eV (0.0% of their mean size). Going from the one k-point to the mesh moved 1309 barriers of voids and vacancies by a mean of 0.05 eV (5% of their mean size), and a 3×3×3 mesh then moved 16 voids' barriers by a mean of 0.02 eV (1% of their mean size). VASP's r²SCAN, on the same structures, differed from 23 barriers by a mean of 0.005 eV (0.5% of their mean size). The test of a top's order left 13 voids' barriers unchanged, 12 of them in metallic glasses. Three more, in trial cells of nitrides, gave no comparison, as the repeat found a lower start. No larger cell was tried.", "the_host": {"cells": "3 periodic cells with no surface, chosen from four or five for a low energy and no strong Bragg peak, though so small a cell can be partly ordered or demixed. Learned potentials quenched them from the melt (NEP89, under 1 GPa, at about 9 and 40 K/ps). The learned PET-MAD-S 1.6 annealed each briefly and kept whichever of 600 or more local disturbances, swaps of unlike atoms among them, lowered it, and r²SCAN relaxed it to about zero stress. Such a glass can still settle further, and a deposited film can be more porous, less pure or crystalline.", "atoms_in_a_cell": {"B": 80, "Zr": 40}, "in_r²SCAN_without_spin": {"density_g_cm3": 5.58, "one_cell's_rough_bulk_modulus_GPa": 190, "states_at_the_Fermi_level_per_eV_and_atom": 0.25, "mean_Bader_charges_e": {"B": -0.79, "Zr": 1.57}}}, "over_the_hops": {"on_Zr_sites": {"substitution_energy_eV": {"count": 4, "mean": {"r²SCAN": 2.83, "PBEsol": 3.17, "RPBE": 2.98}, "r²SCAN's_range": [2.41, 3.2], "r²SCAN's_standard_error": 0.17, "methods'_agreement_beyond_0.05_eV": {"on_each_member's_sign": {"agree": 4, "disagree": 0}, "on_each_pair's_order": {"agree": 5, "disagree": 0, "too_close_to_tell": 1}}}, "binding_to_the_vacancy_eV": {"count": 3, "mean": {"r²SCAN": 0.16, "PBEsol": 0.17, "RPBE": 0.19}, "r²SCAN's_range": [0.06, 0.35], "r²SCAN's_standard_error": 0.09, "methods'_agreement_beyond_0.05_eV": {"on_each_member's_sign": {"agree": 2, "disagree": 0, "too_close_to_tell": 1}, "on_each_pair's_order": {"agree": 2, "disagree": 0, "too_close_to_tell": 1}}}, "barrier_eV": {"count": 3, "mean": {"r²SCAN": 0.43, "PBEsol": 0.48, "RPBE": 0.42}, "r²SCAN's_range": [0.4, 0.46], "r²SCAN's_standard_error": 0.02, "methods'_agreement_beyond_0.05_eV": {"on_each_member's_sign": {"agree": 3, "disagree": 0}, "on_each_pair's_order": {"agree": 0, "disagree": 0, "too_close_to_tell": 3}}}, "activation_over_the_host's_own_atom_eV": {"count": 3, "mean": {"r²SCAN": -1.18, "PBEsol": -1.31, "RPBE": -1.25}, "r²SCAN's_range": [-1.32, -1.05], "r²SCAN's_standard_error": 0.08, "methods'_agreement_beyond_0.05_eV": {"on_each_member's_sign": {"agree": 3, "disagree": 0}, "on_each_pair's_order": {"agree": 3, "disagree": 0}}}}}, "hops": [{"hop": 1, "cell": 1, "between_sites_of": "Zr", "barrier_eV": {"r²SCAN": 0.4, "PBEsol": 0.42, "RPBE": 0.4}, "end_over_start_eV": {"r²SCAN": 0.02, "PBEsol": 0.07, "RPBE": 0.08}, "substitution_energy_eV": {"r²SCAN": 2.41, "PBEsol": 2.75, "RPBE": 2.52}, "binding_to_the_vacancy_eV": {"r²SCAN": 0.35, "PBEsol": 0.32, "RPBE": 0.36}, "activation_over_the_host's_own_atom_eV": {"r²SCAN": -1.05, "PBEsol": -1.1, "RPBE": -1.07}, "barrier_of_the_host's_own_atom_eV": {"r²SCAN": 1.09, "PBEsol": 1.2, "RPBE": 1.11}, "vacancy's_formation_energy_with_no_guest_eV": {"r²SCAN": 4.15, "PBEsol": 4.43, "RPBE": 3.87}, "log10_of_the_hop's_rate_per_s": {"100 °C": {"r²SCAN": 7.6, "PBEsol": 7.2, "RPBE": 7.5, "spread": 0.4}, "400 °C": {"r²SCAN": 10.2, "PBEsol": 10.0, "RPBE": 10.2, "spread": 0.2}}, "in_r²SCAN": {"with_no_vacancy": {"distance_from_the_site_Å": 0.3, "neighbours": {"B": {"count": 8, "shortest_Å": 2.53, "mean_Å": 2.74}, "Zr": {"count": 7, "shortest_Å": 3.0, "mean_Å": 3.3}}, "charge_e": 0.8, "volume_Å³": 7.6, "moment_μB": 0.0}, "at_the_start": {"neighbours": {"B": {"count": 8, "shortest_Å": 2.53, "mean_Å": 2.69}, "Zr": {"count": 6, "shortest_Å": 3.04, "mean_Å": 3.3}}, "charge_e": 0.8, "volume_Å³": 8.0, "moment_μB": 0.0, "atoms_near": "B -0.98 -0.63 -2.24; B 1.30 0.99 2.00; B -0.25 -2.09 -1.55; B -1.67 2.12 -0.11; B -1.96 -1.45 -1.17; B 2.11 0.55 -1.68; B 2.50 -0.91 -0.86; B 1.45 -2.25 -0.99; Zr 0.35 2.93 0.73; Zr 1.93 -1.61 1.77; Zr -3.18 0.21 0.15; B -1.95 2.02 1.52; B 0.28 -3.20 -0.12; B 0.71 -0.10 3.14; B -0.18 -1.53 2.95; Zr 3.15 1.21 0.39; B -1.57 -0.60 2.98; Zr -1.77 -2.76 1.29; B -2.55 2.00 -1.43; Zr 1.27 -1.03 -3.17"}, "at_the_top": {"neighbours": {"B": {"count": 6, "shortest_Å": 2.29, "mean_Å": 2.61}, "Zr": {"count": 5, "shortest_Å": 2.82, "mean_Å": 3.35}}, "charge_e": 0.8, "volume_Å³": 8.0, "moment_μB": 0.0, "atoms_near": "B -1.05 -1.61 -1.25; B 2.21 -0.41 -0.71; B -1.82 1.29 1.01; B -1.32 2.40 -0.14; Zr 0.21 2.10 1.87; B -2.63 1.11 -0.36; B 2.58 1.16 -0.77; B -0.29 -2.97 -0.50; B 2.48 -1.84 0.16; B -1.04 -0.89 -2.78; B 2.18 0.34 -2.22; B 0.36 3.10 -0.29; B -2.03 -2.39 -0.14; Zr 1.24 -1.96 -2.16; B 2.04 2.49 0.17; B 1.18 0.09 3.01; Zr 3.07 0.30 1.42; B 1.41 -3.18 0.03; Zr -3.22 -0.71 1.21; B -2.07 1.14 2.62"}, "moving_most_across_the_top": "the guest", "at_the_end": {"neighbours": {"B": {"count": 12, "shortest_Å": 2.41, "mean_Å": 2.64}, "Zr": {"count": 6, "shortest_Å": 3.13, "mean_Å": 3.34}}, "charge_e": 0.8, "volume_Å³": 7.2, "moment_μB": 0.0}, "jump_Å": 2.59, "neighbours_left_behind": 9, "other_atoms_that_moved_over_1_Å": [], "band": [[0.0, 0.0], [0.4, 0.06], [0.9, 0.24], [1.4, 0.36], [1.8, 0.26], [2.2, 0.09], [2.6, -0.04]], "moved_with_spin": false, "rise_in_the_cell's_pressure_from_start_to_top_GPa": 0.24, "estimated_change_at_a_relaxed_volume_eV": {"barrier": 0.0}}}, {"hop": 2, "cell": 1, "between_sites_of": "Zr", "barrier_eV": {"r²SCAN": 0.46, "PBEsol": 0.58, "RPBE": 0.45}, "end_over_start_eV": {"r²SCAN": -0.19, "PBEsol": -0.12, "RPBE": -0.15}, "substitution_energy_eV": {"r²SCAN": 2.75, "PBEsol": 3.19, "RPBE": 2.92}, "binding_to_the_vacancy_eV": {"r²SCAN": 0.08, "PBEsol": 0.15, "RPBE": 0.14}, "activation_over_the_host's_own_atom_eV": {"r²SCAN": -1.32, "PBEsol": -1.51, "RPBE": -1.41}, "barrier_of_the_host's_own_atom_eV": {"r²SCAN": 1.7, "PBEsol": 1.94, "RPBE": 1.72}, "vacancy's_formation_energy_with_no_guest_eV": {"r²SCAN": 3.8, "PBEsol": 4.2, "RPBE": 3.57}, "log10_of_the_hop's_rate_per_s": {"100 °C": {"r²SCAN": 6.7, "PBEsol": 5.1, "RPBE": 6.9, "spread": 1.8}, "400 °C": {"r²SCAN": 9.7, "PBEsol": 8.8, "RPBE": 9.8, "spread": 1.0}}, "in_r²SCAN": {"with_no_vacancy": {"distance_from_the_site_Å": 0.2, "neighbours": {"B": {"count": 9, "shortest_Å": 2.56, "mean_Å": 2.7}, "Zr": {"count": 7, "shortest_Å": 3.01, "mean_Å": 3.24}}, "charge_e": 0.79, "volume_Å³": 7.4, "moment_μB": 0.0}, "at_the_start": {"neighbours": {"B": {"count": 10, "shortest_Å": 2.51, "mean_Å": 2.74}, "Zr": {"count": 7, "shortest_Å": 2.99, "mean_Å": 3.36}}, "charge_e": 0.8, "volume_Å³": 7.7, "moment_μB": 0.0, "atoms_near": "B 0.47 -1.74 1.74; B 1.41 1.87 1.20; B 0.31 -2.62 0.31; B -1.73 0.02 -2.10; B 0.05 -0.46 2.70; B -2.68 -0.48 -0.60; B 0.80 1.10 2.44; B -1.70 0.23 2.23; B -0.79 1.60 -2.24; B -2.66 0.60 0.94; Zr 1.62 2.22 -1.18; B 2.21 -2.05 -0.50; Zr -2.10 -2.07 1.28; Zr -1.31 -2.45 -1.65; Zr 0.70 -0.24 -3.15; Zr -1.10 2.78 1.25; B -0.65 3.14 -1.30; B 1.77 -2.10 -2.10; B -0.66 1.09 3.29"}, "at_the_top": {"neighbours": {"B": {"count": 6, "shortest_Å": 2.34, "mean_Å": 2.51}, "Zr": {"count": 4, "shortest_Å": 2.96, "mean_Å": 3.3}}, "charge_e": 0.8, "volume_Å³": 8.3, "moment_μB": 0.0, "atoms_near": "B -1.09 -1.53 1.39; B 0.02 2.29 0.86; B 1.07 -1.91 -1.10; B -0.51 1.34 2.04; B -1.21 -0.18 2.32; B -1.23 -2.40 -0.08; Zr 0.27 2.49 -1.59; B 1.62 2.50 0.44; Zr 2.18 -0.03 -2.19; B 2.58 -1.69 -0.40; B 0.48 -1.86 -2.60; B 1.18 2.18 2.16; B 2.72 2.01 -0.75; B -0.22 -3.16 -1.48; B -3.00 0.49 1.77; Zr 1.01 -3.29 0.78"}, "moving_most_across_the_top": "the guest", "at_the_end": {"neighbours": {"B": {"count": 10, "shortest_Å": 2.51, "mean_Å": 2.66}, "Zr": {"count": 7, "shortest_Å": 3.32, "mean_Å": 3.51}}, "charge_e": 0.82, "volume_Å³": 7.7, "moment_μB": 0.0}, "jump_Å": 3.0, "neighbours_left_behind": 11, "other_atoms_that_moved_over_1_Å": [], "band": [[0.0, 0.0], [0.1, 0.04], [0.4, 0.17], [0.9, 0.39], [1.4, 0.53], [2.1, 0.28], [2.9, -0.14], [3.0, -0.19]], "moved_with_spin": false, "rise_in_the_cell's_pressure_from_start_to_top_GPa": 0.66, "estimated_change_at_a_relaxed_volume_eV": {"barrier": -0.01}}}, {"hop": 3, "cell": 2, "between_sites_of": "Zr", "barrier_eV": {"r²SCAN": 0.42, "PBEsol": 0.44, "RPBE": 0.4}, "end_over_start_eV": {"r²SCAN": -1.27, "PBEsol": -1.26, "RPBE": -1.19}, "substitution_energy_eV": {"r²SCAN": 3.2, "PBEsol": 3.51, "RPBE": 3.37}, "binding_to_the_vacancy_eV": {"r²SCAN": 0.06, "PBEsol": 0.04, "RPBE": 0.08}, "activation_over_the_host's_own_atom_eV": {"r²SCAN": -1.18, "PBEsol": -1.31, "RPBE": -1.26}, "barrier_of_the_host's_own_atom_eV": {"r²SCAN": 1.54, "PBEsol": 1.71, "RPBE": 1.58}, "vacancy's_formation_energy_with_no_guest_eV": {"r²SCAN": 5.12, "PBEsol": 5.4, "RPBE": 4.78}, "log10_of_the_hop's_rate_per_s": {"100 °C": {"r²SCAN": 7.2, "PBEsol": 7.0, "RPBE": 7.5, "spread": 0.5}, "400 °C": {"r²SCAN": 10.0, "PBEsol": 9.9, "RPBE": 10.2, "spread": 0.3}}, "in_r²SCAN": {"with_no_vacancy": {"distance_from_the_site_Å": 0.1, "neighbours": {"B": {"count": 10, "shortest_Å": 2.41, "mean_Å": 2.57}, "Zr": {"count": 6, "shortest_Å": 2.89, "mean_Å": 3.18}}, "charge_e": 0.77, "volume_Å³": 6.7, "moment_μB": 0.0}, "at_the_start": {"neighbours": {"B": {"count": 10, "shortest_Å": 2.41, "mean_Å": 2.57}, "Zr": {"count": 5, "shortest_Å": 2.95, "mean_Å": 3.18}}, "charge_e": 0.77, "volume_Å³": 6.9, "moment_μB": 0.0, "atoms_near": "B 1.25 0.95 -1.84; B 1.99 -0.51 -1.33; B -0.97 -2.03 1.08; B -2.24 -0.90 0.62; B 0.38 1.58 1.93; B 1.24 0.19 2.23; B -0.03 -2.55 -0.36; B -0.01 2.13 -1.69; B -1.12 2.11 1.35; B -0.80 2.61 -0.28; Zr -1.14 -0.16 2.72; Zr -2.58 0.89 -1.19; Zr 2.82 1.10 0.51; Zr 0.01 -1.61 -2.68"}, "at_the_top": {"neighbours": {"B": {"count": 7, "shortest_Å": 2.26, "mean_Å": 2.52}, "Zr": {"count": 5, "shortest_Å": 2.89, "mean_Å": 3.35}}, "charge_e": 0.78, "volume_Å³": 7.6, "moment_μB": 0.0, "atoms_near": "B -0.91 -1.94 -0.74; B 0.57 1.01 1.96; B 1.34 0.27 -1.84; B -1.76 -1.37 0.72; B 0.47 1.65 -2.16; B -0.30 2.32 1.54; Zr 2.17 1.89 0.15; B -2.93 -0.18 0.25; Zr -1.85 0.56 2.31; B 2.20 0.48 2.24; B 2.94 -0.12 -1.20; Zr -0.70 -0.91 -2.98; B 0.44 -3.03 -1.12; B -1.41 -1.85 2.36; B -1.80 2.83 0.96"}, "moving_most_across_the_top": "the guest", "at_the_end": {"neighbours": {"B": {"count": 12, "shortest_Å": 2.48, "mean_Å": 2.72}, "Zr": {"count": 6, "shortest_Å": 3.32, "mean_Å": 3.44}}, "charge_e": 0.82, "volume_Å³": 7.4, "moment_μB": 0.0}, "jump_Å": 3.03, "neighbours_left_behind": 10, "other_atoms_that_moved_over_1_Å": [], "band": [[0.0, 0.0], [0.4, 0.19], [1.1, 0.48], [1.7, 0.18], [2.1, -0.37], [2.6, -1.01], [3.0, -1.24]], "moved_with_spin": false, "rise_in_the_cell's_pressure_from_start_to_top_GPa": 0.23, "estimated_change_at_a_relaxed_volume_eV": {"barrier": 0.0}}}, {"hop": 4, "cell": 3, "between_sites_of": "Zr", "no_barrier": "From both sites the guest relaxed to within 1 Å of one place, so it makes no hop between them.", "no_binding": "The guest's places with and without the vacancy are 2.9 Å apart, so the difference between two sites would count as binding.", "doubts": ["At the start, the guest lies over 1 Å from its place in the hop of the host's own atom."], "substitution_energy_eV": {"r²SCAN": 2.97, "PBEsol": 3.22, "RPBE": 3.11}, "barrier_of_the_host's_own_atom_eV": {"r²SCAN": 0.85, "PBEsol": 0.74, "RPBE": 0.92}, "vacancy's_formation_energy_with_no_guest_eV": {"r²SCAN": 3.72, "PBEsol": 4.1, "RPBE": 3.45}, "in_r²SCAN": {"with_no_vacancy": {"distance_from_the_site_Å": 0.1, "neighbours": {"B": {"count": 9, "shortest_Å": 2.33, "mean_Å": 2.54}, "Zr": {"count": 7, "shortest_Å": 2.98, "mean_Å": 3.25}}, "charge_e": 0.77, "volume_Å³": 6.8, "moment_μB": 0.0}, "at_the_start": {"neighbours": {"B": {"count": 6, "shortest_Å": 2.66, "mean_Å": 2.8}, "Zr": {"count": 7, "shortest_Å": 3.29, "mean_Å": 3.59}}, "charge_e": 0.84, "volume_Å³": 8.8, "moment_μB": 0.0, "atoms_near": "B -2.29 1.35 -0.14; B 1.50 1.87 -1.28; B -2.62 -0.13 0.88; B -0.87 -2.48 1.08; B 1.51 2.40 0.47; B 2.75 -0.91 -0.40; B 1.79 -2.01 -1.31; B -2.34 -1.81 0.50; B 1.17 1.92 2.05; B 0.41 1.63 -2.62; B 2.92 0.79 -0.96; B -2.16 1.37 -2.05; Zr 1.80 -2.50 1.17; B 0.68 -2.09 -2.54; Zr -0.55 3.26 -1.31; Zr 1.97 -0.05 -2.96; Zr 0.80 -0.34 3.45; B -0.28 -2.43 2.61"}}}], "run_times": ["r²SCAN relaxations and elastic bands in our DFT code, for a hop into a vacancy, 4 runs (119 atoms): 21 to 36 s each on one H200.", "searches for lower electronic states, and single points in r²SCAN, PBEsol and RPBE, in our DFT code, 5 runs (119 to 120 atoms): 20 to 60 s each on one H200.", "a search for paths on the learned potential PET-MAD-S 1.6, 4 runs (119 atoms): 52 to 700 s each on 4 vCPUs (AMD EPYC).", "r²SCAN relaxations and elastic bands in our DFT code, for a hop into a vacancy, 4 runs (119 atoms): 15 to 28 s each on one H100.", "searches for lower electronic states, and single points in r²SCAN, PBEsol and RPBE, in our DFT code, 10 runs (119 to 120 atoms): 21 to 75 s each on one H100.", "r²SCAN relaxations in our DFT code, of a guest on the host's site, 4 runs (120 atoms): 77 to 134 s each on 8 vCPUs (AMD EPYC 9755).", "r²SCAN relaxation of an element's crystal in our DFT code, 2 runs (1 to 2 atoms): 8 to 12 s each on 8 vCPUs (AMD EPYC).", "PBEsol relaxation of an element's crystal in our DFT code, 2 runs (1 to 2 atoms): 6 to 8 s each on 8 vCPUs (AMD EPYC).", "RPBE relaxation of an element's crystal in our DFT code, 2 runs (1 to 2 atoms): 7 to 9 s each on 8 vCPUs (AMD EPYC)."]}